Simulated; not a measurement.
{"formula": "Mg3Bi2", "space_group": "P-3m1", "property": "point defect", "of": {"defect": "N on Bi's site"}, "method": {"name": "r²SCAN+rVV10 supercell at one k-point, searched from several starting structures in PBEsol, corrected for its size, and set against HSE06's band edges", "program": "VASP 6.6.1, with our DFT code for the band edges and the permittivity, and pydefect 0.10.1 for the correction"}, "notes": ["N₂ is taken as no richer than at 1000 K and 1 bar, and all else is at 0 K.", "An electron that might trap itself beside it wasn't sought. Only the nearest neighbours are listed, so longer bonds may be left out.", "The remaining notes are on the crystal's structure and ground state.", "Without spin–orbit coupling, the gap in r²SCAN+rVV10 of a compound of Pb, Bi or Po can be far wider than the real one, as it is in PbTe and Bi₂Te₃.", "With spin–orbit coupling a gap in r²SCAN+rVV10 is usually too narrow, so it needn't be nearer the real one than the gap without."], "caution": "Some of these results are doubtful; see the notes after them.", "values": {"host_band_gap_eV": 0.24, "stable_charges": [0], "transition_levels": [], "formation_energy_with_fermi_level_at_valence_band_top_eV": {"0": 1.6, "-2": 2.97}, "formation_energy_with_fermi_level_in_mid_gap_eV": 1.6, "growth_for_these_energies": {"favours_the_defect": "most", "chemical_potentials_from_elements_at_0_K_eV": {"N": -1.78, "Bi": 0.0}, "in_equilibrium_with": ["solid Mg₃BiN (structure by analogy)"]}}, "structure": {"cell": {"a": 4.647, "c": 7.373}, "sites": [["Mg", "1a", 0, 0, 0], ["Mg", "2d", "1/3", "2/3", 0.3711], ["Bi", "2d", "1/3", "2/3", 0.7773]], "relaxed_in": "r²SCAN+rVV10", "starting_structure": "a calculated one from the Materials Project"}, "ground_state": {"method": "r²SCAN+rVV10", "program": "our DFT code", "energy_above_hull_meV_per_atom": 0, "magnetic_order": "none"}, "notes_on_the_results": {"notes": ["Charges from +2 to −2 were calculated, in a supercell of 50 atoms whose images lie 10.9 Å apart. There, at one mean-value k-point, away from Γ, VASP relaxed 18 defect structures with PBEsol, and then, with r²SCAN+rVV10, the best at each charge that the defect held. A relaxation stops, often at its first step in the second functional, once it is predicted to gain under 4 meV more in the first or 8 meV in the second, and that gain is counted. One that runs out of steps may have up to 50 meV left. The size correction (after Kumagai and Oba) uses a static permittivity of 27 to 31 by axis, from our DFT code's perturbation theory with r²SCAN. That functional gives this crystal a direct gap of only 0.47 eV, so the permittivity is a rough one, from a coarse k-mesh that avoids the points of high symmetry.", "Aligned by the mean electrostatic potential, HSE06's valence-band top lies 0.14 eV below r²SCAN+rVV10's, and its conduction-band bottom 0.08 eV below r²SCAN+rVV10's, whose gap is 0.19 eV with the supercell's settings. Spin–orbit coupling is left out, and may narrow that gap by up to about 1 eV. Unless it is said below, a deep level stays put while those edges move, so its depth changes by that edge's shift.", "The defect is neutral at every Fermi level, with no level in the gap. No negative state was found to be stable in the gap (though the crossing (0/−2) lies only 0.44 eV inside the conduction band).", "At a charge of 0, it has 5 Mg at 2.11 to 2.17 Å, where Bi had 7 Mg at 2.90 to 3.15 Å (of which 2 Mg are now 4.20 to 4.35 Å away), and lies 0.9 Å off the site, and 2 Mg atoms have moved 1.0 to 1.3 Å towards the defect's site.", "The remaining notes are on the crystal's structure and ground state.", "Spin–orbit coupling takes the ground state's density of states at the Fermi level from 0.00 to 0.03 per eV per atom."], "on_the_method": {"known_error": "This sort of defect wasn't checked systematically, but donors' levels deeper than 0.1 eV were 0.4 eV from measured ones on average, and anion vacancies' 0.6 eV; formation energies were 0.5 eV off for Schottky and Frenkel pairs, nearly all in halides, and a like calculation of neutral oxygen vacancies was 0.8 eV off."}}, "run_times": {"this_property": ["Our DFT code, r²SCAN single point, 2 runs (5 atoms): 4 s (75 k-points) and 11 s (320 k-points) on 4 vCPUs (Intel Xeon).", "Our DFT code, r²SCAN single point with band energies, 4 runs (5 atoms, 240 k-points): from 4 s (bands at 4 k-points) to 10 s (bands at 118 k-points) on 4 vCPUs, summing to 24 s.", "Our DFT code, HSE06 single point with band energies, 4 runs (5 atoms, 144 k-points): from 16 s (bands at 2 k-points) to 49 s (bands at 4 k-points) on 16 vCPUs, summing to 2.3 min.", "Our DFT code, r²SCAN single point with band energies (5 atoms, 196 k-points, bands at 4 k-points): 6 s on 4 vCPUs (Intel Xeon).", "Our DFT code, r²SCAN DFPT permittivity and Born charges with their ground state (5 atoms, 75 k-points): 2.3 min on 4 vCPUs (Intel Xeon).", "Our DFT code, r²SCAN DFPT Γ-point phonons with their ground state (5 atoms, 75 k-points): 4.1 min on 4 vCPUs (Intel Xeon).", "pydefect, finite-size charge corrections, 16 runs: 2 to 3 s each on 4 vCPUs (AMD EPYC), summing to 39 s.", "Its runs, timed or not, include those on the perfect crystal, and any on an element, but not those behind its hull of competing phases."]}}